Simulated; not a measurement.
{"subject": "InGaZnO₄ with Ta on 4% of the In sites (4.9×10²⁰ cm⁻³)", "series": ["Dopants on 4% of the In sites of InGaZnO₄ (4.9×10²⁰ cm⁻³)", "Ta on In in InGaZnO₄"], "host": {"name": "InGaZnO₄", "space_group": "R3m", "conventional_vectors_ang": {"a": [-1.655, 2.867, 0.0], "b": [3.311, 0.0, 0.0], "c": [0.0, 0.0, -25.765]}, "about": "Its lattice was relaxed beforehand in our DFT code, with r²SCAN. It's a crystal with its Ga and Zn in separate layers. Real IGZO has those mixed, and in transistors is mostly amorphous.", "conduction_edge_at": "Γ", "valence_edge_at": "0.33 of the way from Γ to Z"}, "cell": {"about": "One neutral dopant in a periodic cell with the undoped lattice, so the dopants form an ordered array, all of them substitutional, with no pairs, clusters or compensating defects. It doesn't show whether so much can be dissolved, or how much of it would be active in a real sample. In particular, one neutral dopant can't form a negative DX centre by taking another's electron.", "formula": "Zn25In24Ga25O100Ta", "nearest_dopants_apart_ang": 12.8, "vectors_ang": [[0.0, -9.557, -8.588], [8.277, -4.779, 8.588], [-8.277, -4.779, 8.588]]}, "structure": {"method": "r²SCAN in VASP 6.6.1 (our patched build), on a k-mesh of 3×3×3, through Γ, with our own optimiser. PBEsol first relaxed 6 starts with no symmetry in a cell of 63 atoms: the dopant on its site, with its neighbours moved out or in, with a bond broken in either of two ways, and shaken. r²SCAN then relaxed the lowest few there, each with the symmetry that it nearly had, and the best once more with no symmetry and a bond stretched. That search was repeated in a cell of 28 atoms, where free electrons cost more, and its best form, if new, was tried too. The lowest, and up to five others that might be lower at this concentration, were then relaxed in this cell. A form with less symmetry is taken only if it's lower by about 0.03 eV. In r²SCAN, a dopant whose valence differs from the replaced atom's began with a moment, and unless one is given lost it, or was lower without it. A hybrid's own relaxation, which wasn't run, might trap a carrier that this leaves free.", "known_error": "The search can miss a lower form for a dopant with two or more spare electrons. ", "site": "In site, beside 6 O", "point_group": "3m", "keeps_the_site's_symmetry": true, "dopant's_move_ang": 0.08, "bonds_ang": ["O 1.986", "O 1.986", "O 1.986", "O 2.047", "O 2.047", "O 2.047"], "the_replaced_atom's_bonds_ang": ["O 2.185", "O 2.185", "O 2.185", "O 2.191", "O 2.191", "O 2.191"], "atoms_near_the_dopant_ang": ["Ta 0.000 0.000 0.000", "O 1.491 0.861 0.990", "O 0.000 -1.722 0.990", "O -1.491 0.861 0.990", "O 1.489 -0.860 -1.110", "O -1.489 -0.860 -1.110", "O 0.000 1.719 -1.110", "O 0.000 0.000 -3.202", "In 3.338 -0.008 -0.097", "In -3.339 -0.008 -0.097", "In -1.676 -2.887 -0.097", "In 1.676 -2.887 -0.097", "In 1.662 2.895 -0.097", "In -1.662 2.895 -0.097", "O 0.000 0.000 3.538", "Zn 0.000 -1.909 3.025", "Zn -1.654 0.955 3.025", "Zn 1.653 0.955 3.025", "Ga 1.640 -0.947 -3.152", "Ga -1.640 -0.947 -3.152", "Ga 0.000 1.894 -3.152", "O 3.275 -1.891 0.949", "O -3.275 -1.891 0.949", "O 0.000 3.781 0.949", "O 0.000 -3.777 -1.108", "O 3.271 1.889 -1.108", "O -3.271 1.889 -1.108"]}, "lattice_strain": {"method": "r²SCAN in VASP 6.6.1 (our patched build): the doped cell's stress, less the undoped cell's and corrected for the plane waves' cutoff and the forces left on its atoms, over the host's stiffness. This is the strain that would free the cell, to first order, averaged over the dopant's orientations. It includes the free carriers' own effect. The bands below are at the undoped lattice, and the gap's further change is the undoped host's under this strain, in r²SCAN.", "known_error": "Against measured lattices, for 17 dopants in Si, Ge, diamond, GaAs, GaSb and two oxides, the median error in the strain over the dopants' density was 0.25 Å³, or 9%, with every sign right, which passed our check. In those oxides, Nb's in SrTiO₃ was 1% too large, and Sn's in In₂O₃ 37% too small. It has no layered host.", "mean_linear_strain_percent": 0.132, "by_axis_percent": {"across c": 0.085, "along c": 0.226}, "linear_strain_over_the_dopants'_density_ang3": 2.7, "gap's_further_change_eV": -0.018}, "bands": {"method": "Each method is a self-consistent run in VASP 6.6.1 (our patched build) on the structure above, with a Gaussian smearing of 0.08 eV and no spin–orbit coupling. Our own script unfolds its orbitals by projecting them on the host's Bloch states. A doped cell's band edge is where most of the weight of the host's edge state has gone, so the dopant's own states may lie in the gap beyond it. Where the dopant splits degenerate states, an edge or valley is the mean of those that fold onto one k-point of the cell. Changes are from the same cell with no dopant, and an edge's own shift is against the mean potential at the cores of the host's atoms beyond the dopant's neighbours. A share on an atom is that of the weight within all the atoms' spheres. Carriers count as free where over half of their orbital (or 35%, if that gives a whole number of them) lies on the host's few states nearest the edge, or nearly all on its nearest dozen, and the edge itself holds some. Two filled orbitals that share one such state evenly count as one. The plane waves reach 430 eV, with the PAW files Ga_d_GW, In_d_GW, O_GW, Ta_pv and Zn_GW. The undoped host's Fermi surface for that many carriers comes from fine k-meshes of its primitive cell, in the same method, at 0 K, and gives the rigid bands' values. The unfolded band's shift and slope at one pair of k-points then give the values with the dopant, and those with the same carriers in a uniform background in its place. Those points lie away from the array's Bragg planes, on HSE06's surface for the nearest of 0.5, 1, 2 or 3 carriers in the cell. An ordered array also slows an orbital just by mixing in the host's states that it folds nearby, as a random alloy wouldn't. So the slope is divided by that which the same mixture of up to 14 of the nearest would have in the rigid bands. The Fermi level and the edges keep the array's repulsion between those states, except among nearly level ones, whose mean is taken. The optical mass is ne²/ε₀ωp², with ωp unscreened, so a measured plasma edge lies lower by about √ε∞. It has no enhancement by phonons. None of these functionals has the carriers' dynamical screening, which narrows a real doped crystal's gap, and only the hybrid has part of their exchange. The absorption edge is the lowest vertical transition that the carriers don't block, whether or not it's allowed, with no excitons or band tails. The band that holds no carriers is taken to shift as its edge does. The array folds host states near the conduction edge onto each other, and the dopant's self-consistent potential mixes them. The scattering potential is the root-mean-square matrix element between those that first become nearly level, about 0.80 eV from the edge and 0.50 Å⁻¹ apart, times the cell's volume. Where a second band is nearly level at the same wavevector, the mean includes the element with it too, which may be zero by symmetry. In the Born approximation the rate of scattering between them goes as its square. It isn't a mobility, and says nothing of scattering between other states. It's left out where the dopant mixes them strongly with further levels. Levels are from the doped cell's valence edge, and their ranges are over the k-points that were run. The dopant's own are the states with over a quarter of their weight on it, within the energies that were looked at.", "known_error": "The masses missed our check against measured plasma energies: for 10 pairs of host and dopant, HSE06's median error was 32%, and the meta-GGAs' 19 to 34%. In HSE06, Mo in In₂O₃ got no mass, and counts as a miss. P in Ge was within 1%, Sn in In₂O₃ about 10% too light, C in GaAs 45% too heavy, and Nb in SrTiO₃ 65% too light. Two labs' masses for Al in ZnO themselves differ by a factor of 1.8. The rise of the absorption edge, or of the Fermi level over the valence edge, missed our check: for 10 donors in oxides and GaN, HSE06's was always above the measured one, by a median of 0.24 eV, or 82%, and the meta-GGAs' by 0.23 to 0.29 eV. It had the right order in 39 of the 41 pairs of one lab's samples that differ by over 0.05 eV. The gap's narrowing by carriers missed our check: for Si in β-Ga₂O₃ and Zn in GaAs, HSE06 gave only about 12% of that inferred from measurements, and the meta-GGAs about 5%. In our tests on F in ZnO and Al in Si, a cutoff of 620 eV with finer grids moved the meta-GGAs' change of gap, Fermi level and mass by at most 1%. For Al in 54 atoms of Si, a finer k-mesh moved HSE06's by 3%, 1% and under 1%. The array's shape matters. For 147 dopants in two shapes of cell, scaled to one concentration, r²SCAN's change of gap differed by a median of 0.012 eV (28% of it), and for one in ten by over 0.04 eV, or more than its own size. Between two shapes of cell, for 120 donors and acceptors in r²SCAN, the dopant's effect on the Fermi level differed by a median of 0.006 eV (2% of its depth), and for one in ten by over 0.04 eV (9%). Its effect on the mass differed by under 4% of the mass for nine in ten.", "r²SCAN, a meta-GGA": {"k_mesh": "3×3×3, through Γ", "spin": "It was run without spin.", "outcome": "Each dopant gives 2 free electrons to the host's conduction band, or 9.8×10²⁰ cm⁻³.", "undoped_gap_eV": 1.749, "gap_change_eV": -0.024, "conduction_edge": {"shift_eV": -0.014, "weight_kept_percent": 99, "on_the_dopant_percent": 0.7}, "valence_edge": {"shift_eV": 0.01, "weight_kept_percent": 99, "on_the_dopant_percent": 0.0}, "free_electrons": {"with_the_dopant": {"fermi_level_above_the_conduction_edge_eV": 1.062, "fermi_level_above_the_valence_edge_eV": 2.787, "absorption_edge's_rise_eV": 1.041, "optical_mass_in_electron_masses": 0.509, "unscreened_plasma_energy_eV": 1.63}, "undoped_in_a_uniform_background": {"gap_change_eV": -0.002, "fermi_level_above_the_conduction_edge_eV": 1.14, "absorption_edge's_rise_eV": 1.141, "optical_mass_in_electron_masses": 0.412, "unscreened_plasma_energy_eV": 1.81}, "undoped_with_rigid_bands": {"fermi_level_above_the_conduction_edge_eV": 1.135, "absorption_edge's_rise_eV": 1.137, "optical_mass_in_electron_masses": 0.414, "optical_mass_by_axis": {"across c": 0.411, "along c": 0.422}, "unscreened_plasma_energy_eV": 1.81, "states_at_the_fermi_level_per_eV_cm3": 1.7e+21}}, "band_at_the_fermi_surface": {"slope_over_the_undoped_band's": 0.81, "with_only_the_seven_nearest_put_down_to_the_array": 0.81, "with_the_array's_own_slowing": 0.8, "weight_kept_percent": 84, "on_the_dopant_percent": 9.0, "mostly_in_its_shell": "d", "on_the_replaced_atom_when_undoped_percent": 1.2}, "scattering_potential_for_electrons_eV_ang3": 25.0, "dopant's_own_levels": [{"shell": "d", "lies": "in the conduction band", "mean_eV": 3.47, "range_eV": [3.27, 3.69], "filled_percent": 0, "on_the_dopant_percent": 54}], "energies_looked_at_eV": [-1.2, 5.2], "notes": ["The dopant's effect on the Fermi level's depth is uncertain. Against the uniform background it's -0.08 eV by the sampled k-points, but -0.04 eV by the two cells' own k-meshes, of a depth of 1.06 eV."]}, "TASK, a meta-GGA made for band gaps": {"k_mesh": "3×3×3, through Γ", "spin": "It was run without spin.", "outcome": "Each dopant gives 2 free electrons to the host's conduction band, or 9.8×10²⁰ cm⁻³.", "undoped_gap_eV": 2.669, "gap_change_eV": -0.046, "conduction_edge": {"shift_eV": -0.046, "weight_kept_percent": 99, "on_the_dopant_percent": 0.9}, "valence_edge": {"shift_eV": 0.0, "weight_kept_percent": 99, "on_the_dopant_percent": 0.0}, "free_electrons": {"with_the_dopant": {"fermi_level_above_the_conduction_edge_eV": 0.955, "fermi_level_above_the_valence_edge_eV": 3.578, "absorption_edge's_rise_eV": 0.911, "optical_mass_in_electron_masses": 0.606, "unscreened_plasma_energy_eV": 1.49}, "undoped_in_a_uniform_background": {"gap_change_eV": -0.027, "fermi_level_above_the_conduction_edge_eV": 1.061, "absorption_edge's_rise_eV": 1.037, "optical_mass_in_electron_masses": 0.416, "unscreened_plasma_energy_eV": 1.8}, "undoped_with_rigid_bands": {"fermi_level_above_the_conduction_edge_eV": 1.051, "absorption_edge's_rise_eV": 1.053, "optical_mass_in_electron_masses": 0.423, "optical_mass_by_axis": {"across c": 0.415, "along c": 0.441}, "unscreened_plasma_energy_eV": 1.79, "states_at_the_fermi_level_per_eV_cm3": 1.7e+21}}, "band_at_the_fermi_surface": {"slope_over_the_undoped_band's": 0.7, "with_only_the_seven_nearest_put_down_to_the_array": 0.69, "with_the_array's_own_slowing": 0.68, "weight_kept_percent": 70, "on_the_dopant_percent": 19.0, "mostly_in_its_shell": "d", "on_the_replaced_atom_when_undoped_percent": 1.1}, "scattering_potential_for_electrons_eV_ang3": 31.0, "dopant's_own_levels": [{"shell": "d", "lies": "in the conduction band", "mean_eV": 4.04, "range_eV": [3.76, 4.21], "filled_percent": 0, "on_the_dopant_percent": 60}], "energies_looked_at_eV": [-1.2, 6.1], "notes": ["The dopant's effect on the Fermi level's depth is uncertain. Against the uniform background it's -0.11 eV by the sampled k-points, but -0.06 eV by the two cells' own k-meshes, of a depth of 0.95 eV.", "The mass with the dopant is rough, and may change much with the cell, since the band keeps only 70% of its weight at the sampled k-points."]}, "LAK, a meta-GGA made for gaps and bonding": {"k_mesh": "3×3×3, through Γ", "spin": "It was run without spin.", "outcome": "Each dopant gives 2 free electrons to the host's conduction band, or 9.8×10²⁰ cm⁻³.", "undoped_gap_eV": 1.98, "gap_change_eV": -0.019, "conduction_edge": {"shift_eV": -0.009, "weight_kept_percent": 99, "on_the_dopant_percent": 0.8}, "valence_edge": {"shift_eV": 0.009, "weight_kept_percent": 99, "on_the_dopant_percent": 0.0}, "free_electrons": {"with_the_dopant": {"fermi_level_above_the_conduction_edge_eV": 1.03, "fermi_level_above_the_valence_edge_eV": 2.992, "absorption_edge's_rise_eV": 1.013, "optical_mass_in_electron_masses": 0.521, "unscreened_plasma_energy_eV": 1.61}, "undoped_in_a_uniform_background": {"gap_change_eV": 0.012, "fermi_level_above_the_conduction_edge_eV": 1.109, "absorption_edge's_rise_eV": 1.122, "optical_mass_in_electron_masses": 0.414, "unscreened_plasma_energy_eV": 1.81}, "undoped_with_rigid_bands": {"fermi_level_above_the_conduction_edge_eV": 1.107, "absorption_edge's_rise_eV": 1.108, "optical_mass_in_electron_masses": 0.416, "optical_mass_by_axis": {"across c": 0.411, "along c": 0.424}, "unscreened_plasma_energy_eV": 1.8, "states_at_the_fermi_level_per_eV_cm3": 1.7e+21}}, "band_at_the_fermi_surface": {"slope_over_the_undoped_band's": 0.8, "with_only_the_seven_nearest_put_down_to_the_array": 0.8, "with_the_array's_own_slowing": 0.79, "weight_kept_percent": 82, "on_the_dopant_percent": 11.0, "mostly_in_its_shell": "d", "on_the_replaced_atom_when_undoped_percent": 1.2}, "scattering_potential_for_electrons_eV_ang3": 30.0, "dopant's_own_levels": [{"shell": "d", "lies": "in the conduction band", "mean_eV": 3.64, "range_eV": [3.44, 3.78], "filled_percent": 0, "on_the_dopant_percent": 57}], "energies_looked_at_eV": [-1.2, 5.5], "notes": ["The dopant's effect on the Fermi level's depth is uncertain. Against the uniform background it's -0.08 eV by the sampled k-points, but -0.04 eV by the two cells' own k-meshes, of a depth of 1.03 eV."]}, "no_result": {"HSE06": "It wasn't run in this cell."}, "agreement": "The methods agree on the number of free carriers. At the undoped lattice the gap narrows in r²SCAN, TASK and LAK. Against the rigid bands', the optical mass rises in r²SCAN, TASK and LAK."}, "run_times": ["PBEsol relaxation of a doped cell in VASP, 12 runs (28 to 63 atoms): 172 to 1,301 s each on 8 vCPUs (AMD EPYC, Intel Xeon).", "r²SCAN relaxation of a doped cell in VASP, 11 runs (28 to 175 atoms): 985 to 13,214 s each on 32 vCPUs (AMD EPYC, Intel Xeon).", "r²SCAN relaxation of a doped cell in VASP, 2 runs (28 atoms): 3,634 to 4,421 s each on 16 vCPUs (AMD EPYC).", "r²SCAN bands of the doped cell in VASP (175 atoms): 4,996 s on 32 vCPUs (AMD EPYC).", "r²SCAN bands of the undoped cell in VASP (175 atoms): 3,316 s on 32 vCPUs (Intel Xeon).", "r²SCAN bands of the undoped cell with carriers in a uniform background in VASP (175 atoms): 5,846 s on 32 vCPUs (AMD EPYC).", "TASK bands of the doped cell in VASP (175 atoms): 5,124 s on 32 vCPUs (AMD EPYC).", "TASK bands of the undoped cell in VASP (175 atoms): 14,396 s on 32 vCPUs (AMD EPYC).", "TASK bands of the undoped cell with carriers in a uniform background in VASP (175 atoms): 10,469 s on 32 vCPUs (AMD EPYC).", "LAK bands of the doped cell in VASP (175 atoms): 4,286 s on 32 vCPUs (Intel Xeon).", "LAK bands of the undoped cell in VASP (175 atoms): 4,098 s on 32 vCPUs (AMD EPYC).", "LAK bands of the undoped cell with carriers in a uniform background in VASP (175 atoms): 6,181 s on 32 vCPUs (AMD EPYC).", "r²SCAN stress of the doped cell in VASP (175 atoms): 5,337 s on 32 vCPUs (AMD EPYC).", "r²SCAN stress of the undoped cell in VASP (175 atoms): 6,287 s on 32 vCPUs (AMD EPYC)."]}